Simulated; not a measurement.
{"formula": "Na6SrI8", "space_group": "Fm-3m", "property": "spin–orbit splittings at the band edges", "method": {"name": "r²SCAN with spin–orbit coupling", "program": "dft", "known_error": "In our tests on 11 semiconductors with no atom heavier than tellurium, r²SCAN's split-off energies were typically 5% under the measured ones (in Carrier and Wei, arXiv:cond-mat/0403409), while its gaps are usually too narrow, and its spin splittings have had only one test against measurement (Sakano et al., arXiv:1205.3005)."}, "notes": ["The bands, and so the gap, were made self-consistent with spin–orbit coupling, with no atom moved.", "The crystal has an inversion, which with time reversal keeps every level twofold, so no band's spins are split.", "The remaining notes are on the crystal's structure and ground state.", "The gap of a halide in r²SCAN+rVV10 is typically 25 to 35% too narrow, by our tests.", "With spin–orbit coupling a gap in r²SCAN+rVV10 is usually too narrow, so it needn't be nearer the real one than the gap without."], "caution": "Some of these results are doubtful; see the notes after them.", "values": {"r²SCAN_gap_without_the_coupling_eV": 4.53, "r²SCAN_gap_with_the_coupling_eV": 4.2, "valence_top_at": "Γ", "conduction_bottom_at": "Γ", "valence_spin_splitting_meV": 0, "valence_spin_splitting_coefficient_α_eV_Å": 0, "conduction_spin_splitting_meV": 0, "conduction_spin_splitting_coefficient_α_eV_Å": 0}, "structure": {"cell": {"a": 12.84}, "sites": [["Na", "24d", 0, 0.25, 0.25], ["Sr", "4a", 0, 0, 0], ["I", "8c", 0.25, 0.25, 0.25], ["I", "24e", 0.2536, 0, 0]], "relaxed_in": "r²SCAN+rVV10", "starting_structure": "a calculated one from the Alexandria database"}, "ground_state": {"method": "r²SCAN+rVV10", "program": "dft", "energy_above_hull_meV_per_atom": 7, "magnetic_order": "none"}, "notes_on_the_results": {"notes": ["Without the coupling, the valence edge at Γ is a threefold level. With it, the second pair of levels there lies under 1 meV lower than the first, and the third 372 meV lower. The closest fit to one threefold level has a split-off energy of 372 meV. That doesn't count as a value, since without the coupling another level lies 340 meV lower, and the coupling here may be strong enough to mingle the two.", "Without the coupling, the conduction edge isn't a threefold level that lies clear of the other bands, so it gets no split-off energy."]}, "run_times": {"this_property": ["r²SCAN single point, 2 runs (15 atoms): 14 s (16 k-points) and 21 s (4×4×4 k-mesh) on 4 vCPUs (Intel Xeon).", "r²SCAN single point with band energies, 2 runs (15 atoms, 16 k-points): 14 s (bands at 2 k-points) and 32 s (bands at 22 k-points) on 4 vCPUs (Intel Xeon).", "r²SCAN+SOC single point with band energies (15 atoms, 16 k-points, with a search for the band edges over many further k-points): 16 s on 16 vCPUs (Intel Xeon).", "Together these used 9.7 vCPU-minutes."]}}